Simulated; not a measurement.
{"property": "core-level binding energies and their shifts (XPS)", "surface": "Mo(110), with half a layer of O in threefold hollows (2×1)", "species": "What this step leaves on the surface.", "step": "Dissociative adsorption, on Mo(110), with half a layer of O in threefold hollows (2×1): N₂H₄ dissociates at a bond to H", "equation": "N₂H₄ → NHNH₂* + H*", "notation": "A star marks what is bound to the surface.", "molecules": ["N₂H₄, hydrazine"], "structure_from": "r²SCAN+rVV10 in our DFT code relaxed it, after a search with a learned potential. In that functional the step's energy is -2.62 eV, where a negative one is downhill. That doesn't show that the step occurs, and the product may have lower forms.", "series": ["Core levels after a step on several surfaces: N₂H₄ dissociates at a bond to H, changing the surface", "Core levels after a step on Mo(110), with half a layer of O in threefold hollows (2×1): HY dissociates at a bond to H, changing the molecule HY"], "slab": "The slab was cut from the bulk crystal, with 4 atomic layers. The lowest 2 are held at the bulk's places. Here its cell has 64 Mo, 8 O, 2 N and 4 H in all, on 1.12 nm², which makes 0.89 of the added species per nm². The pattern of O is borrowed from W(110).", "definition": "A binding energy is the energy that takes one electron out of that atom's core shell, with the other electrons relaxed and the nuclei held, as in the main line of an X-ray photoelectron spectrum (XPS). It counts from the Fermi level. For a shift from a gas, the clean face's work function is added. A shift is this line less the other, so that a positive one is a higher binding energy. Its initial-state part is the change in the depth of the shell's Kohn–Sham level without a hole, and its final-state part is the rest, which is negative where the hole is better screened. Satellites, multiplets and vibrations are left out.", "method": "Plane-wave PAW DFT in VASP 6.6.1, in r²SCAN, RPBE and PBEsol, all on that one structure, with a cutoff of 450 eV, real-space projectors, Gaussian smearing of 0.15 eV, a Γ-centred 3×3 mesh, and the Coulomb kernel cut off across the vacuum. The PAW files are Mo_sv, O, N_GW and H. Each energy is the difference of two self-consistent total energies, with and without the hole (ΔSCF). The hole is spherical and has no spin, and the rest of the core is frozen. The runs have no spin. The electron goes to the Fermi level. Our own classical correction, for a charge and its mirror image with the calculated dipole, takes out the repulsion of the hole's periodic images. Charges are Bader's, from critic2, and count the hole's own. They're only a rough guide to a shift, since a hole makes its atom's basin swell, and the border between two atoms of one element moves easily. So a species' gain of Bader electrons overstates what the hole draws from the slab, most of all where its atom is bonded to the surface. A bond here is a distance within about 0.4 Å of the sum of two covalent radii.", "scale": "The calculation gives only differences, so each functional is made to match one measured line of each element, which no shift depends on: N 1s at 405.52 eV in NH3 gas (as given by Jana and Herbert, 2023); Mo 3d5/2 at 227.9 eV from the Fermi level in molybdenum (as given by the X-Ray Data Booklet).", "known_errors": "Our lab check was on faces of metals, clean and with atoms or small molecules. r²SCAN missed 19 measured shifts of the substrate's own top atoms by 0.07 eV on average, or 20% of their mean size (RPBE by 0.06 eV and PBEsol by 0.06 eV), and by 0.1 at most, and had the right sign in 15 of the 15 of 0.2 eV or more. It missed 34 binding energies by 0.20 eV on average, or 0.05% (RPBE by 0.26 eV and PBEsol by 0.27 eV), and by 0.7 at most. In a change of those from one species or surface to another it missed by 0.29 eV, or 23% of the changes' mean size. That met our own marks. On the molecules by which we chose the PAW files, r²SCAN's shifts differed on average from those of all-electron PySCF, whose whole core relaxes, by 0.04 eV for N (1%; 8 molecules; 0.02 eV in the final-state part alone) and 0.17 eV for Mo (3%; 4 molecules; 0.04 eV in the final-state part alone). In tests on Al, Cu or Ru, a line moved by 0.02 eV on average and 0.07 at most with the holes twice as far apart, at the same coverage (6 holes, in PBEsol); by 0.01 eV on average and 0.02 at most with a finer k-mesh (6 holes, in PBEsol); by 0.04 eV on average and 0.14 at most with a cutoff of 600 eV and exact projectors (6 holes, in r²SCAN). At the top of a tall species the holes' distance moved one by 0.11 eV. No thicker slab of a metal was tested. No shift of a surface species from a free molecule was checked against measurements, and such a one also has the error of the face's vacuum level. The lines are for this coverage, and include the field of the species in the other cells. In three PBEsol tests outside metals, a quarter of the coverage moved a line by 0.14 to 0.37 eV, or 14 to 27% of the species' change to the vacuum level. A line also depends on its structure: bonds 0.02 Å shorter moved one molecule's Hf 4f by 0.22 eV.", "not_calculated": "The lines of 1 further sort of atom in or beside the species.", "substrate": {"about": "Its own lines are of a hole in a supercell of 64 atoms of the bulk crystal, at the slab's calculated lattice. The scales' crystals have lattices of their own, so even a pure metal's line can differ a little from the one that sets its scale.", "binding_energy_eV": {"Mo 3d5/2": {"r²SCAN": 227.9, "RPBE": 227.9, "PBEsol": 227.9}}, "clean_face's_work_function_eV": {"r²SCAN": 5.09, "RPBE": 4.9, "PBEsol": 5.16}, "work_function_with_the_species_in_r²SCAN_eV": 4.33}, "lines": [{"line": "N 1s", "atom": "N1", "which_is": "N in H3N2, bonded to H and N, and to 2 Mo of the surface", "atoms_like_it_with_itself": 1, "bond_lengths_ang": {"H": [1.02], "N": [1.43], "surface Mo": [2.12, 2.16]}, "height_over_the_clean_face's_outermost_heavy_atom_ang": 0.6, "binding_energy_eV": {"r²SCAN": 399.19, "RPBE": 399.24, "PBEsol": 399.39}, "shifts": [{"from": "free N2H4's N bonded to 2 H and N", "eV": {"r²SCAN": -1.67, "RPBE": -1.78, "PBEsol": -1.46}, "initial-state_part_in_r²SCAN_eV": 2.31, "final-state_part_in_r²SCAN_eV": -3.98}], "in_r²SCAN": {"bader_charge_without_and_with_the_hole_e": [-0.85, -0.89], "species'_gain_of_bader_electrons_with_the_hole": 0.58, "correction_for_the_hole's_images_already_included_eV": -0.01}}, {"line": "N 1s", "atom": "N2", "which_is": "N in H3N2, bonded to 2 H and N, and to Mo of the surface", "atoms_like_it_with_itself": 1, "bond_lengths_ang": {"H": [1.02, 1.02], "N": [1.43], "surface Mo": [2.28]}, "height_over_the_clean_face's_outermost_heavy_atom_ang": 1.0, "binding_energy_eV": {"r²SCAN": 400.62, "RPBE": 400.62, "PBEsol": 400.66}, "shifts": [{"from": "free N2H4's N bonded to 2 H and N", "eV": {"r²SCAN": -0.25, "RPBE": -0.41, "PBEsol": -0.18}, "initial-state_part_in_r²SCAN_eV": 3.14, "final-state_part_in_r²SCAN_eV": -3.39}], "in_r²SCAN": {"bader_charge_without_and_with_the_hole_e": [-0.82, -1.03], "species'_gain_of_bader_electrons_with_the_hole": 0.51, "correction_for_the_hole's_images_already_included_eV": -0.02}}, {"line": "Mo 3d5/2", "atom": "Mo3", "which_is": "surface Mo bonded to O, H and 10 Mo, and to N of the species", "atoms_like_it_with_itself": 1, "bond_lengths_ang": {"O": [2.09], "H": [2.15], "Mo": "2.63 to 3.21", "species N": [2.12]}, "height_over_the_clean_face's_outermost_heavy_atom_ang": -1.1, "binding_energy_eV": {"r²SCAN": 228.24, "RPBE": 228.19, "PBEsol": 228.18}, "shifts": [{"from": "the substrate's own line", "eV": {"r²SCAN": 0.34, "RPBE": 0.29, "PBEsol": 0.28}, "initial-state_part_in_r²SCAN_eV": 0.46, "final-state_part_in_r²SCAN_eV": -0.12}], "in_r²SCAN": {"bader_charge_without_and_with_the_hole_e": [0.73, 0.27], "correction_for_the_hole's_images_already_included_eV": 0.0}}, {"line": "Mo 3d5/2", "atom": "Mo4", "which_is": "surface Mo bonded to H, O and 10 Mo", "atoms_like_it_with_itself": 1, "bond_lengths_ang": {"H": [1.83], "O": [2.05], "Mo": "2.66 to 3.19"}, "height_over_the_clean_face's_outermost_heavy_atom_ang": -1.1, "binding_energy_eV": {"r²SCAN": 228.1, "RPBE": 228.06, "PBEsol": 228.04}, "shifts": [{"from": "the substrate's own line", "eV": {"r²SCAN": 0.21, "RPBE": 0.16, "PBEsol": 0.15}, "initial-state_part_in_r²SCAN_eV": 0.27, "final-state_part_in_r²SCAN_eV": -0.06}], "in_r²SCAN": {"bader_charge_without_and_with_the_hole_e": [0.52, 0.07], "correction_for_the_hole's_images_already_included_eV": 0.0}}, {"line": "Mo 3d5/2", "atom": "Mo5", "which_is": "surface Mo bonded to O and 10 Mo, and to N of the species", "atoms_like_it_with_itself": 1, "bond_lengths_ang": {"O": [2.11], "Mo": "2.60 to 3.24", "species N": [2.28]}, "height_over_the_clean_face's_outermost_heavy_atom_ang": -1.1, "binding_energy_eV": {"r²SCAN": 228.05, "RPBE": 228.01, "PBEsol": 228.02}, "shifts": [{"from": "the substrate's own line", "eV": {"r²SCAN": 0.16, "RPBE": 0.12, "PBEsol": 0.12}, "initial-state_part_in_r²SCAN_eV": 0.3, "final-state_part_in_r²SCAN_eV": -0.14}], "in_r²SCAN": {"bader_charge_without_and_with_the_hole_e": [0.51, 0.07], "correction_for_the_hole's_images_already_included_eV": 0.0}}, {"line": "Mo 3d5/2", "atom": "Mo6", "which_is": "surface Mo bonded to 2 O and 10 Mo, and to N of the species", "atoms_like_it_with_itself": 1, "bond_lengths_ang": {"O": [2.05, 2.1], "Mo": "2.63 to 3.17", "species N": [2.16]}, "height_over_the_clean_face's_outermost_heavy_atom_ang": -1.1, "binding_energy_eV": {"r²SCAN": 228.33, "RPBE": 228.29, "PBEsol": 228.29}, "shifts": [{"from": "the substrate's own line", "eV": {"r²SCAN": 0.43, "RPBE": 0.4, "PBEsol": 0.39}, "initial-state_part_in_r²SCAN_eV": 0.49, "final-state_part_in_r²SCAN_eV": -0.06}], "in_r²SCAN": {"bader_charge_without_and_with_the_hole_e": [0.83, 0.36], "correction_for_the_hole's_images_already_included_eV": 0.0}}], "agreement_of_the_functionals": {"shifts_whose_sign_they_agree_on": 6, "shifts_whose_sign_they_disagree_on": 0, "their_mean_span": "0.12 eV, or 24% of the shifts' mean size"}, "clean_face's_top_atoms'_binding_energies_in_r²SCAN_eV": ["Mo bonded to 2 O and 10 Mo, 1.1 Å deep: 228.29", "Mo bonded to O and 10 Mo, 1.2 Å deep: 228.05", "Mo bonded to 14 Mo, 3.4 Å deep: 228.01"], "structure": {"about": "In Å, with z along the outward normal. The atoms with lines are numbered, and the rest of the species and the slab's nearest atoms follow.", "cell_ang": [[10.891, 0.0, 0.0], [-3.63, 10.268, 0.0], [0.0, 0.0, 20.0]], "atoms": ["N1 0.00 0.00 0.00", "N2 0.06 1.37 0.40", "Mo3 1.29 -0.37 -1.65", "Mo4 2.21 -2.89 -1.72", "Mo5 0.32 2.28 -1.68", "Mo6 -1.34 -0.38 -1.64", "H -0.02 -0.63 0.80", "H 0.92 1.56 0.91", "H -0.75 1.63 0.96", "H 0.98 -2.19 -0.54", "O 3.66 -2.05 -0.55", "O -2.78 0.57 -0.54", "O 2.77 0.54 -0.50", "O -1.86 -2.08 -0.53", "O 1.87 3.15 -0.54", "Mo -2.28 2.17 -1.71", "Mo -0.53 4.80 -1.75", "Mo -0.46 -2.99 -1.69", "Mo 3.19 -1.65 -3.89", "Mo 1.38 -4.22 -3.94", "Mo -0.44 0.91 -3.91", "Mo 0.45 -1.65 -3.93", "Mo 2.28 0.92 -3.87", "Mo 1.39 3.49 -3.92", "Mo -2.27 -1.67 -3.92", "Mo -4.16 -0.29 -1.75", "Mo 4.12 -0.41 -1.69", "Mo 5.03 -2.98 -1.70", "Mo 3.20 2.14 -1.69", "Mo -1.35 3.47 -3.95", "O 0.88 5.66 -0.58", "Mo -3.25 -2.83 -1.78", "Mo 2.31 4.72 -1.71"]}, "run_times": ["the ground state of a slab in VASP, in PBEsol and then RPBE and then r²SCAN (78 atoms): 2,423 s on 16 vCPUs (Intel Xeon).", "a core hole of a slab in VASP, in PBEsol and then RPBE and then r²SCAN, 6 runs (78 atoms): 1,927 to 2,939 s each on 16 vCPUs (AMD EPYC, Intel Xeon)."]}